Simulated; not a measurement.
{"material": "Cu(111) on Ta₂O₅(111) (B-type pentoxide structure)", "family": "metal films on oxides and halides", "design": {"metal": "Cu(111)", "substrate": "Ta2O5(111)"}, "interface": "Cu(111) on Ta₂O₅(111) (B-type pentoxide structure)", "metal_structure": "fcc", "model": "A clean film on a clean face, at 0 K. It is strained to a common cell with at least six of its atoms to a layer, and never to a smaller one or a multiple of that, even where the two lattices match, so it usually meets the face at many different sites. The work of adhesion is the work to part them, or twice the metal's surface energy if that is less. The contact angle follows from it by the Young–Dupré equation.", "method": "r²SCAN+rVV10 with PAW at 450 eV, in the DFT code. The learned potential PET-MAD searched for the face's reconstruction and the film's placing, and DFT relaxed the lowest that it found, with the ceramic's lower half held and the film's outer layers rigid. There is no dipole correction. Each material's crystal and surface energy, and an insulator's band edges, were calculated once beforehand, and aren't among this design's timed runs.", "check_against_measurements": {"summary": "The work of adhesion was compared with published wetting, mostly read at second hand (Harding 1970, Ogino 1973, Li 1992, Gladkikh 2015, and others). Nearly all is of liquid drops, whose works were divided by 0.78, the median ratio of the liquids' measured tensions to the calculated surface energies. On 46 pairs, changes were 0.73 J/m² off, against 0.84 for predicting none, but changes of substrate alone were no better than predicting none, and Fe, Co and Ni on silica came out about 1 J/m² too low. So the least change is supported only for a change of metal. A single contact angle, fitted to all pairs, does better, at 0.60. Pairs that reacted in the laboratory were left out, though some are allowed here, such as Ti on MgO. The angle was not scored, and the height and the barrier are unchecked. Three pairs that were found later, on Y₂O₃ and BaTiO₃, were missed by 0.4 to 0.6 J/m², and leave those figures nearly as they are. Only 16 of the listed crystals were compared, so the rest are unchecked, as are films of Sb, Bi and compounds.", "properties": {"work of adhesion": {"bar": "missed, with an error in a change of 0.73 J/m² where at most 0.45 was allowed, and 73% of signs right where 80% were needed", "least_change_taken_as_resolved": "0.8 J/m²"}}, "failed": {"a work of adhesion's change between two substrates": "an error in a change of 0.68 J/m², against a bar of 0.45 and 0.60 for predicting no change"}}, "known_limit": "The work to part is the strained film's, while the metal's surface energy is the unstrained one. The contact angle, the cap on the work of adhesion and any interface energy therefore mix the two, and may be biased where the strain changes the film's area by over 5%, as it does in this cell. The size of that bias wasn't calculated.", "warnings": ["A barrier below about 1 eV may be no barrier at all, since r²SCAN's Fermi level stops near its own conduction edge, which lies up to 0.8 eV below HSE06's.", "There is no Hubbard U, and no spin unless the metal is a magnet, so electrons that pass to the oxide's cations are poorly described."], "work_of_adhesion_J_per_m2": 0.9, "work_to_part_J_per_m2": 0.9, "work_to_part_before_sides_relax_J_per_m2": 1.53, "work_to_part_by_PET_MAD_J_per_m2": 0.64, "given_back_as_sides_relax_J_per_m2": {"film": 0.06, "ceramic": 0.57}, "contact_angle_degrees": 121, "metal_surface_energy_J_per_m2": 1.85, "ceramic_surface_energy_mean_of_both_faces_J_per_m2": 1.17, "first_layer_above_highest_ceramic_atom_angstrom": 1.67, "first_layer_to_nearest_ceramic_atom": {"Cu–O": {"least_angstrom": 1.98, "mean_angstrom": 2.49, "film_atoms": 17, "film_atoms_near_the_least": 7, "near_means_within_angstrom": 0.35}, "Cu–Ta": {"least_angstrom": 2.74, "mean_angstrom": 3.24, "film_atoms": 17, "film_atoms_near_the_least": 7, "near_means_within_angstrom": 0.35}}, "in_the_top_angstrom_of_a_cell_of_the_bare_face": "5 O and 2 Ta", "area_angstrom2": 100.1, "film_principal_strains": [0.0538, 0.0181], "angle_as_laid_between_film_shortest_in_plane_bond_and_face_shortest_repeat_degrees": 19.3, "k_mesh": [4, 2, 1], "electron_barrier_with_HSE06_edges_eV": 0.97, "ceramic_HSE06_gap_on_its_mesh_eV": 4.79, "barrier_range_over_the_middle_atoms_eV": 0.37, "barrier_definition": "The bulk's HSE06 conduction edge, lined up on the electrostatic potential at the slab's middle atoms, less the slab's r²SCAN+rVV10 Fermi level. The range is the span of those atoms' line-ups. That span is between single sites of a thin, relaxed slab, and isn't the mean's error. In 173 test designs the innermost atoms alone moved the mean by at most about 0.25 eV.", "bulk_HSE06_and_r2SCAN_edges_seconds_on_16_CPUs": 100, "crystals": ["Ta₂O₅ is indexed in C2/c, with a = 12.782 Å, b = 4.846 Å, c = 5.512 Å, β = 104.2°, as DFT relaxed it. It started from the Crystallography Open Database's entry 1528678, of Nb2O5, which PET-MAD relaxed first."], "structure_relaxed_by_PET_MAD": {"cell_angstrom": [[6.835, 0.0, 0.0], [-0.906, 14.651, 0.0], [0.0, 0.0, 28.196]], "elements": ["O", "O", "O", "O", "O", "O", "Ta", "Ta", "O", "O", "Ta", "Ta", "O", "O", "O", "O", "Ta", "Ta", "O", "O", "Ta", "Ta", "O", "O", "O", "O", "O", "O", "O", "O", "O", "O", "O", "O", "Ta", "Ta", "O", "O", "Ta", "Ta", "O", "O", "O", "O", "Ta", "Ta", "O", "O", "Ta", "Ta", "O", "O", "O", "O", "O", "O", "O", "O", "O", "O", "O", "O", "Ta", "Ta", "O", "O", "Ta", "Ta", "O", "O", "O", "O", "Ta", "Ta", "O", "O", "Ta", "Ta", "O", "O", "O", "O", "O", "O", "Cu", "Cu", "Cu", "Cu", "Cu", "Cu", "Cu", "Cu", "Cu", "Cu", "Cu", "Cu", "Cu", "Cu", "Cu", "Cu", "Cu", "Cu", "Cu", "Cu", "Cu", "Cu", "Cu", "Cu", "Cu", "Cu", "Cu", "Cu", "Cu", "Cu", "Cu", "Cu", "Cu", "Cu", "Cu", "Cu", "Cu", "Cu", "Cu", "Cu", "Cu", "Cu", "Cu", "Cu", "Cu", "Cu", "Cu", "Cu", "Cu", "Cu", "Cu", "Cu", "Cu", "Cu", "Cu", "Cu", "Cu", "Cu", "Cu", "Cu", "Cu", "Cu", "Cu", "Cu", "Cu", "Cu", "Cu", "Cu"], "positions_angstrom": [[2.643, 1.044, 5.5], [2.19, 8.37, 5.5], [-0.392, 14.304, 5.936], [0.061, 6.979, 5.936], [0.587, 2.85, 6.247], [0.134, 10.175, 6.247], [2.49, 2.67, 6.421], [2.038, 9.995, 6.421], [4.475, 2.781, 6.409], [4.022, 10.106, 6.409], [2.071, 6.576, 6.381], [1.618, 13.901, 6.381], [2.413, 4.797, 5.952], [1.961, 12.122, 5.952], [5.806, 4.953, 7.202], [5.353, 12.278, 7.202], [5.96, 3.128, 7.468], [5.508, 10.454, 7.468], [3.934, 6.97, 7.013], [3.481, 14.296, 7.013], [5.79, 6.835, 7.433], [5.337, 14.161, 7.433], [1.188, 6.394, 7.989], [0.735, 13.72, 7.989], [2.382, 2.05, 8.139], [1.929, 9.376, 8.139], [6.637, 1.28, 8.318], [6.184, 8.605, 8.318], [0.588, 3.772, 9.036], [0.135, 11.097, 9.036], [4.845, 3.111, 9.109], [4.392, 10.436, 9.109], [5.779, 6.126, 9.492], [5.326, 13.452, 9.492], [1.007, 5.528, 9.813], [0.554, 12.854, 9.813], [2.915, 5.445, 9.83], [2.462, 12.77, 9.83], [1.219, 1.891, 9.84], [0.767, 9.217, 9.84], [1.555, 0.135, 10.263], [1.102, 7.46, 10.263], [4.431, 0.711, 10.404], [3.978, 8.036, 10.404], [4.341, 6.274, 10.774], [3.892, 13.597, 10.779], [2.626, 2.687, 10.854], [2.181, 10.01, 10.843], [4.551, 2.643, 10.817], [4.104, 9.972, 10.822], [6.558, 2.086, 11.15], [6.111, 9.414, 11.15], [0.624, 5.031, 11.579], [0.202, 12.366, 11.592], [4.917, 4.392, 11.674], [4.472, 11.731, 11.676], [5.642, 6.877, 12.358], [5.205, 14.203, 12.354], [3.047, 6.155, 12.35], [2.617, 13.567, 12.394], [4.505, 1.831, 12.911], [4.075, 9.165, 12.912], [6.494, 1.288, 13.214], [6.049, 8.605, 13.222], [1.59, 1.191, 13.181], [1.147, 8.524, 13.196], [6.325, 4.993, 13.177], [5.908, 12.32, 13.18], [6.603, 3.216, 13.629], [6.17, 10.542, 13.632], [2.644, 3.656, 14.128], [2.205, 11.022, 13.855], [3.046, 1.82, 14.104], [2.599, 9.2, 14.099], [0.895, 5.731, 14.232], [0.442, 13.083, 14.292], [2.882, 5.62, 14.057], [2.456, 12.928, 14.064], [4.785, 5.258, 14.411], [4.368, 12.583, 14.411], [6.276, 0.818, 14.976], [5.868, 8.115, 14.981], [2.589, 14.731, 14.898], [3.071, 7.408, 14.793], [4.914, 11.978, 16.508], [6.975, 13.585, 16.537], [6.411, 16.311, 16.561], [5.836, 18.826, 16.684], [5.254, 21.527, 16.591], [5.518, 9.445, 16.563], [9.358, 12.761, 16.864], [8.82, 15.483, 16.676], [8.324, 18.006, 16.545], [7.66, 20.532, 16.729], [7.133, 23.289, 16.698], [7.492, 11.087, 16.635], [4.509, 14.551, 16.6], [3.883, 17.184, 16.681], [10.247, 19.717, 16.591], [9.507, 22.359, 16.692], [9.884, 10.251, 16.638], [4.61, 10.558, 18.573], [6.498, 12.265, 18.574], [5.982, 14.829, 18.585], [5.405, 17.401, 18.634], [4.86, 20.053, 18.595], [4.242, 22.605, 18.619], [8.952, 11.342, 18.709], [8.376, 14.016, 18.658], [7.851, 16.58, 18.6], [7.316, 19.114, 18.651], [6.715, 21.759, 18.636], [7.016, 9.68, 18.645], [4.094, 13.146, 18.632], [10.346, 15.675, 18.642], [9.779, 18.313, 18.628], [9.221, 20.854, 18.62], [8.635, 23.453, 18.68], [4.204, 9.087, 20.64], [6.108, 10.81, 20.64], [5.546, 13.396, 20.64], [4.984, 15.981, 20.64], [4.422, 18.566, 20.64], [3.86, 21.152, 20.64], [8.573, 9.948, 20.64], [8.011, 12.534, 20.64], [7.45, 15.119, 20.64], [6.888, 17.705, 20.64], [6.326, 20.29, 20.64], [5.764, 22.876, 20.64], [10.477, 11.672, 20.64], [9.915, 14.258, 20.64], [9.353, 16.843, 20.64], [8.791, 19.428, 20.64], [8.229, 22.014, 20.64], [5.099, 11.959, 22.696], [7.002, 13.683, 22.696], [6.44, 16.268, 22.696], [5.878, 18.854, 22.696], [5.317, 21.439, 22.696], [5.66, 9.374, 22.696], [9.468, 12.821, 22.696], [8.906, 15.406, 22.696], [8.344, 17.992, 22.696], [7.782, 20.577, 22.696], [7.22, 23.163, 22.696], [7.564, 11.098, 22.696], [4.537, 14.545, 22.696], [3.975, 17.13, 22.696], [10.248, 19.716, 22.696], [9.686, 22.301, 22.696], [10.03, 10.236, 22.696]]}, "structure_relaxed_by_DFT": {"cell_angstrom": [[6.835, 0.0, 0.0], [-0.906, 14.651, 0.0], [0.0, 0.0, 28.196]], "elements": ["O", "O", "O", "O", "O", "O", "Ta", "Ta", "O", "O", "Ta", "Ta", "O", "O", "O", "O", "Ta", "Ta", "O", "O", "Ta", "Ta", "O", "O", "O", "O", "O", "O", "O", "O", "O", "O", "O", "O", "Ta", "Ta", "O", "O", "Ta", "Ta", "O", "O", "O", "O", "Ta", "Ta", "O", "O", "Ta", "Ta", "O", "O", "O", "O", "O", "O", "O", "O", "O", "O", "O", "O", "Ta", "Ta", "O", "O", "Ta", "Ta", "O", "O", "O", "O", "Ta", "Ta", "O", "O", "Ta", "Ta", "O", "O", "O", "O", "O", "O", "Cu", "Cu", "Cu", "Cu", "Cu", "Cu", "Cu", "Cu", "Cu", "Cu", "Cu", "Cu", "Cu", "Cu", "Cu", "Cu", "Cu", "Cu", "Cu", "Cu", "Cu", "Cu", "Cu", "Cu", "Cu", "Cu", "Cu", "Cu", "Cu", "Cu", "Cu", "Cu", "Cu", "Cu", "Cu", "Cu", "Cu", "Cu", "Cu", "Cu", "Cu", "Cu", "Cu", "Cu", "Cu", "Cu", "Cu", "Cu", "Cu", "Cu", "Cu", "Cu", "Cu", "Cu", "Cu", "Cu", "Cu", "Cu", "Cu", "Cu", "Cu", "Cu", "Cu", "Cu", "Cu", "Cu", "Cu", "Cu"], "positions_angstrom": [[2.643, 1.044, 5.5], [2.19, 8.37, 5.5], [-0.392, 14.304, 5.936], [0.061, 6.979, 5.936], [0.587, 2.85, 6.247], [0.134, 10.175, 6.247], [2.49, 2.67, 6.421], [2.038, 9.995, 6.421], [4.475, 2.781, 6.409], [4.022, 10.106, 6.409], [2.071, 6.576, 6.381], [1.618, 13.901, 6.381], [2.413, 4.797, 5.952], [1.961, 12.122, 5.952], [5.806, 4.953, 7.202], [5.353, 12.278, 7.202], [5.96, 3.128, 7.468], [5.508, 10.454, 7.468], [3.934, 6.97, 7.013], [3.481, 14.296, 7.013], [5.79, 6.835, 7.433], [5.337, 14.161, 7.433], [1.188, 6.394, 7.989], [0.735, 13.72, 7.989], [2.382, 2.05, 8.139], [1.929, 9.376, 8.139], [6.637, 1.28, 8.318], [6.184, 8.605, 8.318], [0.588, 3.772, 9.036], [0.135, 11.097, 9.036], [4.845, 3.111, 9.109], [4.392, 10.436, 9.109], [5.779, 6.126, 9.492], [5.326, 13.452, 9.492], [1.007, 5.528, 9.813], [0.554, 12.854, 9.813], [2.915, 5.445, 9.83], [2.462, 12.77, 9.83], [1.219, 1.891, 9.84], [0.767, 9.217, 9.84], [1.555, 0.135, 10.263], [1.102, 7.46, 10.263], [4.431, 0.711, 10.404], [3.978, 8.036, 10.404], [4.333, 6.278, 10.802], [3.883, 13.601, 10.81], [2.627, 2.69, 10.843], [2.182, 10.01, 10.836], [4.556, 2.642, 10.832], [4.11, 9.973, 10.838], [6.566, 2.098, 11.116], [6.118, 9.422, 11.115], [0.63, 5.035, 11.56], [0.205, 12.369, 11.568], [4.928, 4.393, 11.651], [4.484, 11.729, 11.648], [5.66, 6.876, 12.33], [5.226, 14.204, 12.321], [3.059, 6.181, 12.346], [2.635, 13.581, 12.388], [4.527, 1.847, 12.869], [4.098, 9.18, 12.879], [6.506, 1.286, 13.22], [6.055, 8.603, 13.236], [1.59, 1.198, 13.18], [1.142, 8.523, 13.219], [6.331, 4.999, 13.184], [5.915, 12.327, 13.188], [6.62, 3.22, 13.609], [6.187, 10.544, 13.606], [2.655, 3.673, 14.045], [2.212, 11.032, 13.791], [3.062, 1.838, 14.091], [2.614, 9.211, 14.096], [0.896, 5.748, 14.206], [0.448, 13.093, 14.257], [2.884, 5.619, 14.064], [2.457, 12.918, 14.073], [4.797, 5.269, 14.374], [4.382, 12.6, 14.358], [6.232, 0.799, 14.944], [5.837, 8.091, 14.96], [2.597, 14.744, 14.851], [3.102, 7.42, 14.762], [4.929, 11.956, 16.553], [6.971, 13.584, 16.59], [6.392, 16.303, 16.563], [5.815, 18.818, 16.687], [5.252, 21.495, 16.597], [5.496, 9.436, 16.566], [9.36, 12.754, 16.83], [8.799, 15.47, 16.646], [8.304, 17.982, 16.524], [7.661, 20.502, 16.727], [7.118, 23.273, 16.676], [7.473, 11.082, 16.634], [4.505, 14.528, 16.608], [3.86, 17.183, 16.66], [10.218, 19.707, 16.594], [9.488, 22.32, 16.672], [9.863, 10.24, 16.596], [4.582, 10.53, 18.572], [6.486, 12.241, 18.585], [5.973, 14.822, 18.574], [5.38, 17.387, 18.614], [4.845, 20.037, 18.59], [4.231, 22.59, 18.593], [8.948, 11.337, 18.683], [8.387, 14.006, 18.636], [7.841, 16.561, 18.589], [7.307, 19.092, 18.637], [6.713, 21.754, 18.608], [7.009, 9.662, 18.626], [4.077, 13.134, 18.62], [10.336, 15.669, 18.616], [9.765, 18.296, 18.62], [9.212, 20.846, 18.612], [8.624, 23.443, 18.65], [4.205, 9.08, 20.607], [6.108, 10.803, 20.607], [5.546, 13.389, 20.607], [4.985, 15.974, 20.607], [4.423, 18.56, 20.607], [3.861, 21.145, 20.607], [8.574, 9.942, 20.607], [8.012, 12.527, 20.607], [7.45, 15.112, 20.607], [6.888, 17.698, 20.607], [6.326, 20.283, 20.607], [5.765, 22.869, 20.607], [10.478, 11.665, 20.607], [9.916, 14.251, 20.607], [9.354, 16.836, 20.607], [8.792, 19.422, 20.607], [8.23, 22.007, 20.607], [5.099, 11.952, 22.663], [7.003, 13.676, 22.663], [6.441, 16.262, 22.663], [5.879, 18.847, 22.663], [5.317, 21.432, 22.663], [5.661, 9.367, 22.663], [9.468, 12.814, 22.663], [8.907, 15.4, 22.663], [8.345, 17.985, 22.663], [7.783, 20.571, 22.663], [7.221, 23.156, 22.663], [7.565, 11.091, 22.663], [4.537, 14.538, 22.663], [3.976, 17.123, 22.663], [10.248, 19.709, 22.663], [9.686, 22.294, 22.663], [10.03, 10.229, 22.663]]}, "notes_on_the_results": {"warnings": ["Relaxed from where they part, the two sides would give 0.98 J/m². The work to part is less, since a side lies lower when it's relaxed as it was first made."]}, "run_times": ["search of a film's placings with PET-MAD (152 atoms): 249 s on 16 vCPUs (AMD EPYC).", "r²SCAN+rVV10 relaxation of a slab, 5 runs (68 to 152 atoms): 78 to 638 s each on 16 vCPUs (AMD EPYC).", "r²SCAN+rVV10 levels of a slab (152 atoms): 167 s on 16 vCPUs (AMD EPYC)."]}